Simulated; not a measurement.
{"formula": "Ga4Sb2O9", "space_group": "Pbam", "property": "refractive index and optical absorption", "method": {"name": "r²SCAN by independent particles, moved to HSE06's gap, without excitons, local fields, phonons or spin–orbit coupling", "program": "dft", "known_error": "In our tests on 54 crystals with direct gaps over 1.2 eV, it missed the refractive index measured below the gap by 3% on average, while Abbe numbers were about a quarter too high, and absorption near the edge was often only half the measured."}, "notes": ["If p, d or f levels of Sb form a band edge, spin–orbit coupling mixes them, which can brighten a weak or forbidden transition, though not one that parity forbids, and can shrink the spread between polarisations.", "Coordinates of k are in the reciprocal axes of the conventional cell.", "The remaining notes are on the crystal's structure and ground state.", "The gap in r²SCAN is typically 20 to 30% too narrow, by our tests."], "values": {"refractive_index_at_long_wavelengths": 1.98, "electronic_permittivity": 3.92, "refractive_index_at_589_nm": 2.03, "refractive_index_at_589_nm_by_polarisation": {"along a": 2.01, "along b": 2.05, "along c": 2.03}, "birefringence_at_long_wavelengths": 0.031, "birefringence_at_589_nm": 0.038, "abbe_number": 29, "onset_of_direct_absorption_at_1_per_μm_eV": 4.6, "onset_above_band_gap_eV": 0.55, "onset_of_direct_absorption_at_10_per_μm_eV": 4.98, "direct_absorption_at_589_nm_per_μm": 0, "efficiency_of_an_ideal_solar_cell_0.5_μm_thick_by_direct_absorption_percent": 0.0}, "structure": {"cell": {"a": 8.041, "b": 8.121, "c": 5.875}, "sites": [["Ga", "4e", 0, 0, 0.2418], ["Ga", "4g", 0.1523, 0.3391, 0], ["Sb", "4h", 0.1855, 0.6727, 0.5], ["O", "2c", 0, 0.5, 0], ["O", "4g", 0.1274, 0.9013, 0], ["O", "4h", 0.1431, 0.9221, 0.5], ["O", "8i", 0.1406, 0.2033, 0.2588]], "relaxed_in": "r²SCAN", "starting_structure": "a guess, made by putting other elements into another crystal's structure, and relaxing or resizing it with learned potentials"}, "ground_state": {"method": "r²SCAN", "program": "dft", "energy_above_hull_meV_per_atom": 0, "magnetic_order": "none"}, "notes_on_the_results": {"notes": ["Every transition is moved up by 0.77 eV, which makes the least direct gap 4.12 eV, as in HSE06. The band gap in HSE06 is 4.05 eV, and without phonons nothing is absorbed between the two.", "The transition across r²SCAN's least direct gap, at a point near k = (0, 0.12, 0.5), is forbidden or nearly so: its Kane energy 2|p|²/m is under 0.01 eV. The first transition at that point whose mean Kane energy is 1 eV or more lies 0.51 eV higher.", "Direct absorption that is under 1 per μm, but can still matter in a thick piece, begins at the least direct gap of 4.12 eV.", "Some polarisation reaches 1 per μm at 4.55 eV, and at 4.81 eV all of them do, a spread of 0.27 eV. By axis, it is first reached at 4.73 eV along a, 4.81 eV along b and 4.55 eV along c.", "Up to 11 eV, the mean ε₂, smoothed by 0.1 eV, has a peak of 5.4 at 6.1 eV.", "The onsets share the error of HSE06's gap. In our tests on crystals other than halides to which it gave 4 to 6 eV, HSE06 missed 14 measured band gaps by 0.4 eV on average, nearly always too narrow, and 28 edges of absorption by as much, either way."]}, "run_times": {"this_property": ["HSE06 single point with band energies (30 atoms, 16 k-points, bands at 3 k-points): 26 s on 16 vCPUs (AMD EPYC).", "r²SCAN single point with independent-particle optics (30 atoms, 48 k-points, 24-point k-mesh for the optics, 221 bands, k·p interpolation between the k-points): 90 s on 4 vCPUs (AMD EPYC).", "r²SCAN single point with independent-particle optics (30 atoms, 48 k-points, 1 k-point for the optics, 46 empty bands): 30 s on 4 vCPUs (AMD EPYC).", "Together these used 15 vCPU-minutes."]}}